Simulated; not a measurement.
{"formula": "Tl2O3", "space_group": "Ia-3", "property": "the band gap in LAK, TASK, mTASK or HLE17, semilocal stand-ins for a hybrid", "method": {"name": "a meta-GGA made for gaps, starting from the crystal as relaxed in r²SCAN", "program": "VASP 6.6.1", "settings": {"functional": "TASK"}, "run_in": "TASK", "in_general": "Each meta-GGA is self-consistent on the ground state's structure and magnetic order, without spin–orbit coupling. Against measured gaps, our mean signed errors for s–p semiconductors and for insulators over 4.5 eV were: TASK +0.1 and −0.5 eV, mTASK +0.4 and +0.5, LAK −0.2 and −2.4, HLE17 −0.3 and −1.7, and r²SCAN −0.6 and −2.5. All were low for oxides with empty d shells, and TASK averaged −0.7 in oxides and fluorides. VASP gives the levels, and our own scripts find the band edges. Any check in GPAW calls Libxc through a wrapper of our own for LAK and HLE17, and makes some of its PAW files afresh."}, "values": {"band_gap_in_TASK_in_eV": 0, "excess_of_the_least_direct_gap_over_the_band_gap_in_TASK_in_eV": null}, "structure": {"cell": {"a": 10.604}, "sites": [["Tl", "8a", 0, 0, 0], ["Tl", "24d", 0.2831, 0, 0.25], ["O", "48e", 0.0958, 0.1387, 0.6329]], "relaxed_in": "r²SCAN", "starting_structure": "a measured one from the Crystallography Open Database"}, "notes_on_the_results": {"notes": ["Band gap in TASK, by VASP, on the structure that r²SCAN gave: none, or under 0.05 eV, as the valence and conduction bands touch or nearly do. Both edges are at Γ. The bands cross or nearly do, for instance at Γ.", "Band gap in r²SCAN itself, by our DFT code in the ground state: none, or under 0.05 eV, as the valence and conduction bands touch or nearly do. The valence bands' top is at Γ, and the conduction bands' bottom at a point near k = (0.19, 0, 0.03). The bands cross or nearly do, for instance at Γ. Here k is in the reciprocal axes of the conventional cell."]}, "run_times": {"this_calculation": ["VASP, TASK ground state and band-edge search (40 atoms, 4×4×4 k-mesh): 64 min on 16 vCPUs (AMD EPYC)."]}}